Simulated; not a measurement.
{"formula": "HgTe", "space_group": "F-43m", "property": "the elastic constants, and the bulk, shear and Young's moduli", "method": {"name": "small strains, starting from the crystal as relaxed in optB88-vdW", "program": "VASP 6.6.1", "run_in": "optB88-vdW", "as_run": ["VASP strained the relaxed crystal, in optB88-vdW."], "in_general": "The cell is strained slightly along each independent direction, its atoms are relaxed, and the elastic constants are read from the stresses, in the ground state's own method and magnetic order. The moduli are Hill's means for a dense polycrystal at 0 K. They say how a perfect crystal gives at first, and nothing of when it yields or breaks. Our DFT code, VASP or ABINIT gives the forces and stresses, and our own scripts fit the constants to them. Outside our DFT code they also relax the atoms, and they correct VASP's stress for its cutoff."}, "notes": ["VASP strained the relaxed crystal, in optB88-vdW."], "structure": {"cell": {"a": 6.631}, "sites": [["Hg", "4a", 0, 0, 0], ["Te", "4c", 0.25, 0.25, 0.25]], "relaxed_in": "optB88-vdW", "starting_structure": "a measured one from the Crystallography Open Database"}, "values": {"bulk_modulus_in_GPa": 36, "shear_modulus_in_GPa": 11, "Young's_modulus_in_GPa": 31}, "notes_on_the_results": {"notes": ["Elastic constants in GPa (atoms relaxed under strains of about 2%): C₁₁ = 44.3, C₁₂ = 32.2, C₄₄ = 17.1.", "A polycrystal, by Hill's mean: bulk modulus 36.2 GPa, shear modulus 11.3 GPa, Young's modulus 30.8 GPa, Poisson's ratio 0.36."]}, "run_times": {"this_calculation": ["The learned potential PET-OMat, finite-difference Hessian to precondition DFT's relaxation, 2 runs (2 atoms): 9 to 10 s each on 4 vCPUs (AMD EPYC).", "VASP, optB88-vdW relaxation in a fixed cell for the elastic constants, 2 runs (2 atoms, 18×18×18 k-mesh, 3 steps): 3.7 to 6.9 min each on 16 vCPUs.", "Together these used 2.9 vCPU-hours."]}}